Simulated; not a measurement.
{"material": "amorphous SiO₂/largely crystalline HfO₂ with an oxide layer of 75% B and 25% Lu", "family": "dipole layers between amorphous silica and largely crystalline hafnia", "design": {"dopant": "Lu", "codopant": "B", "share": 75}, "added_cations_1e14_per_cm2": {"B": 5.44, "Lu": 1.81}, "method": "Learned potentials made this structure. NEP89 quenched the two films, and PET-MAD relaxed them, and then, with every mass set to 25 u, melted the middle of the stack at 5000 K, held it at 3200 K for 4.5 ps, cooled it to 1400 K in 9 ps and then to 100 K, and relaxed it. r²SCAN at 500 eV (PAW, Γ point, dipole correction) then relaxed it for up to 12 steps, towards 0.12 eV/Å. Atoms tagged 0 stayed where the potentials put them, and those tagged 2 moved as one body. The undoped stacks' and crystalline oxides' values were calculated beforehand in the DFT code, with the same PAW files. A threshold shift is the vacuum step of a blank, which is the same stack with a layer of HfO₂, less this stack's.", "check_against_measurements": "This method missed its check: for six elements, differences between mean shifts were 0.32 V off, where 0.25 was allowed and predicting no change gives 0.44. That supports a large change's direction, and not its size. The other quantities are unchecked. No measured shift was compared for B. No measured shift was compared for Lu.", "limits": "There is no silicon channel, gate metal or fixed charge, and the layer was put at the interface by hand. The potentials have no explicit long-range electrostatics. PET-MAD's energies favour large dipoles more than r²SCAN's do, so it probably exaggerates differences between layers. The slab's free faces can set its gap. The melt's height is fixed by an assumed volume for each oxide, which the added thickness mostly repeats.", "note": "This is one small glass. Its step scatters from glass to glass by 0.6 to 1.2 V, depending on the layer, so only the mean of many is a prediction. A state's shares are as the DFT code divides it among the atoms, and another division would give other shares.", "zero_of_the_shifts": "The blank only adds HfO₂ to HfO₂, which should shift nothing, yet its vacuum step lies 0.26 ± 0.05 V from that of the stack with no layer, for an unknown cause. So the zero of these shifts is unsure by about that much, and those from the blank were mostly more negative than the measured ones. This layer's mean shift is negative from the blank and positive from the stack with no layer, so the calculation doesn't show which way it moves a threshold.", "threshold_shift_of_all_cells_V": {"mean": -0.133, "standard_error": 0.079, "cells": 128, "mean_from_the_stack_with_no_layer": 0.132}, "r2SCAN": {"vacuum_step_hafnia_less_silica_eV": -1.044, "slab_gap_eV": 3.612, "highest_filled_state_shares": {"O": 0.89, "Si": 0.0, "Hf": 0.01, "B": 0.04, "Lu": 0.06}, "lowest_empty_state_shares": {"O": 0.39, "Si": 0.0, "Hf": 0.61, "B": 0.0, "Lu": 0.0}, "threshold_shift_V": -0.245, "largest_force_left_eV_per_angstrom": 0.46, "dopants": {"B": {"effective_coordination_number": 2.88, "oxygen_bond_angstrom": 1.369, "share_of_its_oxygens_on_Si": 0.0, "share_of_its_oxygens_on_Hf": 0.69}, "Lu": {"effective_coordination_number": 5.48, "oxygen_bond_angstrom": 2.231, "share_of_its_oxygens_on_Si": 0.08, "share_of_its_oxygens_on_Hf": 0.58}}, "Si_O_Si_bridges": 48, "oxygens_on_one_Si": 0, "O_O_bonds": 0}, "structure_from_the_learned_potentials": {"cell_angstrom": [10.5, 10.5, 29.0], "elements": "O O O Si O Si Si Si Si O O O Si O O Si O O Si O Si O O Si O Si O Si O Si O O O O O Si O O Si O Si O O O O O O Si O O O O O O O Si O Si Si Si Si O Si O O O O O Si O O O O Hf O Hf Hf O O O O O O O O O Hf Hf O O O Hf O Hf O O O O Hf O Hf O O O Hf O Hf Hf O O O O Hf Hf Hf O Hf Hf O Hf O O O Hf Hf Hf O O O Hf O Hf O O O O O O O O Hf O O O O B O Lu O O B O O O O O B B O Lu O B B O", "tags": "10100111100101111100001100001000111111010101001000010001111010110101010022122122122221112121112222212211211121221221111211112212122111212111122211111111111111111111", "positions_angstrom": [[2.894, 5.325, 10.254], [8.64, 5.703, 7.656], [2.182, 9.784, 9.278], [5.654, 4.928, 6.846], [6.681, 10.021, 8.956], [5.949, 0.932, 9.217], [0.623, 4.138, 11.953], [2.5, 6.329, 11.491], [1.631, 4.821, 9.334], [6.353, 4.644, 8.293], [8.553, 8.902, 7.538], [1.126, 2.678, 12.348], [1.719, 0.686, 8.637], [8.126, 1.001, 12.136], [8.14, 6.199, 11.984], [9.123, 10.33, 11.57], [4.608, 0.632, 10.086], [0.141, 0.264, 11.97], [2.967, 1.622, 6.068], [2.766, 3.223, 5.757], [8.082, 9.222, 9.035], [2.188, 3.916, 8.126], [7.894, 7.828, 9.854], [1.327, 1.305, 11.534], [8.873, 7.211, 5.509], [7.969, 4.474, 8.503], [9.904, 9.843, 5.497], [2.728, 4.519, 6.71], [9.612, 4.238, 12.453], [0.227, 0.651, 6.038], [0.451, 7.987, 6.878], [4.494, 1.259, 5.574], [7.161, 3.564, 12.181], [9.067, 10.175, 9.935], [8.351, 4.484, 10.045], [2.756, 8.314, 9.504], [1.31, 1.57, 9.923], [6.218, 7.75, 11.877], [8.563, 2.838, 6.115], [2.782, 0.785, 11.933], [8.208, 5.837, 6.085], [6.825, 1.949, 10.125], [2.876, 1.287, 7.662], [3.049, 2.316, 14.152], [8.455, 3.114, 7.729], [5.592, 3.574, 5.981], [1.536, 5.421, 12.451], [9.53, 8.482, 6.324], [0.432, 0.506, 7.654], [6.58, 5.996, 6.038], [1.726, 0.815, 5.376], [1.854, 7.623, 10.711], [4.114, 5.325, 6.972], [0.811, 6.047, 8.665], [7.326, 1.817, 5.7], [7.762, 7.673, 11.474], [4.531, 9.565, 12.338], [4.339, 0.541, 11.702], [4.697, 8.117, 11.662], [1.43, 6.865, 7.413], [6.905, 2.011, 11.749], [1.761, 5.754, 6.262], [8.276, 4.634, 11.652], [0.586, 4.149, 10.33], [8.563, 4.352, 5.429], [3.774, 6.916, 12.315], [5.712, 1.647, 7.813], [4.273, 8.236, 10.087], [5.797, 2.002, 6.242], [8.659, 8.863, 12.125], [2.737, 7.598, 8.043], [9.898, 2.016, 5.734], [8.239, 3.032, 21.811], [9.712, 10.031, 23.195], [2.099, 4.377, 16.085], [9.714, 3.031, 23.196], [1.875, 8.281, 22.092], [6.894, 8.234, 20.069], [0.508, 4.779, 23.563], [2.988, 6.531, 21.808], [5.811, 5.394, 14.65], [5.709, 6.533, 21.614], [8.567, 1.282, 23.624], [3.316, 4.781, 23.622], [8.237, 6.534, 21.812], [6.27, 3.204, 15.309], [5.5, 3.183, 19.495], [3.004, 8.404, 18.164], [0.508, 8.282, 23.566], [3.722, 2.727, 18.824], [5.708, 10.032, 21.615], [5.753, 9.855, 19.469], [2.063, 6.546, 18.108], [0.514, 6.501, 19.48], [0.462, 3.03, 21.608], [5.756, 1.281, 23.571], [2.99, 3.032, 21.807], [8.568, 8.284, 23.624], [4.462, 3.03, 23.198], [4.471, 5.136, 16.908], [7.126, 1.283, 22.099], [3.315, 1.282, 23.621], [1.644, 4.708, 19.907], [1.598, 8.306, 19.99], [7.127, 4.782, 22.098], [9.859, 0.434, 17.655], [5.699, 6.58, 19.583], [0.243, 10.129, 19.404], [0.459, 10.03, 21.609], [6.96, 4.737, 19.826], [0.46, 6.532, 21.609], [8.569, 4.784, 23.623], [5.821, 6.884, 16.151], [7.124, 8.283, 22.101], [1.877, 4.78, 22.092], [1.286, 3.076, 17.781], [2.934, 4.632, 18.11], [2.654, 1.188, 17.87], [9.656, 4.935, 19.729], [4.459, 10.031, 23.199], [9.753, 8.298, 18.947], [5.462, 1.537, 12.359], [4.072, 10.386, 18.445], [8.267, 4.978, 18.14], [1.876, 1.282, 22.092], [9.713, 6.532, 23.195], [9.443, 1.257, 19.929], [5.757, 4.781, 23.568], [3.768, 2.062, 16.341], [4.46, 6.53, 23.198], [5.712, 3.031, 21.614], [8.096, 1.23, 18.302], [8.819, 9.865, 14.849], [4.419, 8.106, 19.528], [3.315, 8.281, 23.62], [1.55, 1.291, 19.778], [0.507, 1.282, 23.563], [6.561, 1.348, 19.931], [9.032, 3.14, 18.171], [6.494, 2.791, 17.694], [0.063, 3.039, 19.535], [2.987, 10.032, 21.808], [8.236, 10.032, 21.811], [5.756, 8.281, 23.573], [4.418, 5.006, 19.573], [9.41, 7.76, 17.711], [6.781, 6.555, 17.897], [10.028, 0.928, 15.624], [0.07, 3.027, 15.645], [7.022, 10.092, 18.05], [6.89, 2.515, 16.368], [1.833, 0.905, 15.827], [7.099, 8.167, 15.378], [9.704, 6.386, 17.712], [7.904, 1.672, 16.206], [4.259, 7.95, 16.673], [1.056, 3.506, 16.352], [2.851, 1.69, 15.3], [7.677, 4.963, 16.101], [4.05, 3.922, 15.118], [9.076, 8.417, 16.635], [8.29, 8.859, 15.546], [6.695, 4.549, 15.291], [1.633, 9.845, 17.916]]}, "structure_after_r2SCAN": {"cell_angstrom": [10.5, 10.5, 29.0], "elements": "O O O Si O Si Si Si Si O O O Si O O Si O O Si O Si O O Si O Si O Si O Si O O O O O Si O O Si O Si O O O O O O Si O O O O O O O Si O Si Si Si Si O Si O O O O O Si O O O O Hf O Hf Hf O O O O O O O O O Hf Hf O O O Hf O Hf O O O O Hf O Hf O O O Hf O Hf Hf O O O O Hf Hf Hf O Hf Hf O Hf O O O Hf Hf Hf O O O Hf O Hf O O O O O O O O Hf O O O O B O Lu O O B O O O O O B B O Lu O B B O", "tags": "10100111100101111100001100001000111111010101001000010001111010110101010022122122122221112121112222212211211121221221111211112212122111212111122211111111111111111111", "positions_angstrom": [[2.946, 5.338, 10.217], [8.64, 5.703, 7.656], [2.171, 9.788, 9.288], [5.654, 4.928, 6.846], [6.681, 10.021, 8.956], [5.939, 0.929, 9.219], [0.638, 4.234, 11.958], [2.606, 6.319, 11.48], [1.658, 4.833, 9.331], [6.353, 4.644, 8.293], [8.553, 8.902, 7.538], [1.033, 2.741, 12.462], [1.719, 0.686, 8.637], [8.17, 0.928, 12.039], [7.927, 6.185, 11.96], [9.222, 10.304, 11.527], [4.597, 0.626, 10.097], [0.249, 0.246, 11.865], [2.967, 1.622, 6.068], [2.766, 3.223, 5.757], [8.082, 9.222, 9.035], [2.188, 3.916, 8.126], [7.985, 7.803, 9.821], [1.354, 1.392, 11.55], [8.873, 7.211, 5.509], [7.969, 4.474, 8.503], [9.904, 9.843, 5.497], [2.728, 4.519, 6.71], [9.626, 4.393, 12.44], [0.227, 0.651, 6.038], [0.451, 7.987, 6.878], [4.494, 1.259, 5.574], [7.22, 3.5, 12.174], [9.105, 10.157, 9.897], [8.384, 4.485, 10.04], [2.781, 8.331, 9.484], [1.387, 1.615, 9.929], [6.293, 8.13, 11.709], [8.563, 2.838, 6.115], [2.851, 1.086, 12.04], [8.208, 5.837, 6.085], [6.808, 1.957, 10.113], [2.876, 1.287, 7.662], [3.658, 4.03, 13.581], [8.455, 3.114, 7.729], [5.592, 3.574, 5.981], [1.532, 5.529, 12.39], [9.53, 8.482, 6.324], [0.432, 0.506, 7.654], [6.58, 5.996, 6.038], [1.726, 0.815, 5.376], [1.975, 7.647, 10.749], [4.114, 5.325, 6.972], [0.811, 6.047, 8.665], [7.326, 1.817, 5.7], [7.82, 7.71, 11.441], [4.272, 9.558, 12.306], [4.336, 0.58, 11.714], [4.725, 8.198, 11.566], [1.43, 6.865, 7.413], [6.96, 1.956, 11.737], [1.761, 5.754, 6.262], [8.249, 4.637, 11.646], [0.65, 4.132, 10.349], [8.563, 4.352, 5.429], [3.971, 6.866, 12.265], [5.712, 1.647, 7.813], [4.317, 8.254, 9.999], [5.797, 2.002, 6.242], [8.828, 8.812, 12.1], [2.737, 7.598, 8.043], [9.898, 2.016, 5.734], [8.935, 4.822, 21.337], [10.409, 11.821, 22.721], [2.717, 6.152, 15.557], [10.411, 4.821, 22.721], [2.572, 10.071, 21.618], [7.582, 10.031, 19.592], [1.205, 6.569, 23.089], [3.685, 8.321, 21.334], [6.471, 7.17, 14.192], [6.406, 8.323, 21.14], [9.264, 3.072, 23.15], [4.012, 6.571, 23.148], [8.933, 8.324, 21.338], [6.935, 4.972, 14.828], [6.185, 4.974, 19.013], [3.687, 10.189, 17.716], [1.204, 10.072, 23.092], [4.422, 4.503, 18.314], [6.405, 11.821, 21.14], [6.44, 11.653, 18.992], [2.754, 8.317, 17.637], [1.214, 8.274, 19.009], [1.158, 4.82, 21.133], [6.453, 3.071, 23.097], [3.687, 4.821, 21.333], [9.264, 10.073, 23.15], [5.159, 4.82, 22.724], [5.112, 6.885, 16.362], [7.822, 3.072, 21.625], [4.011, 3.072, 23.147], [2.338, 6.479, 19.429], [2.302, 10.086, 19.515], [7.824, 6.572, 21.624], [10.538, 2.188, 17.184], [6.37, 8.385, 19.123], [0.936, 11.919, 18.924], [1.156, 11.82, 21.134], [7.644, 6.521, 19.371], [1.156, 8.322, 21.135], [9.265, 6.574, 23.149], [6.483, 8.62, 15.704], [7.82, 10.073, 21.627], [2.574, 6.57, 21.618], [1.964, 4.856, 17.284], [3.614, 6.404, 17.594], [3.349, 2.966, 17.361], [10.346, 6.714, 19.27], [5.156, 11.821, 22.724], [10.453, 10.072, 18.514], [5.554, 1.426, 12.386], [4.766, 12.17, 17.946], [8.943, 6.755, 17.692], [2.573, 3.072, 21.617], [10.409, 8.322, 22.721], [10.14, 3.045, 19.458], [6.453, 6.571, 23.094], [4.389, 3.868, 15.786], [5.156, 8.32, 22.724], [6.408, 4.82, 21.139], [8.79, 3.022, 17.831], [9.484, 11.567, 14.398], [5.095, 9.91, 19.091], [4.011, 10.071, 23.146], [2.252, 3.081, 19.286], [1.204, 3.072, 23.089], [7.256, 3.142, 19.457], [9.727, 4.927, 17.702], [7.185, 4.592, 17.218], [0.762, 4.824, 19.06], [3.684, 11.822, 21.334], [8.933, 11.822, 21.337], [6.452, 10.071, 23.099], [5.109, 6.799, 19.035], [10.076, 9.535, 17.289], [7.448, 8.319, 17.45], [10.704, 2.643, 15.122], [0.722, 4.748, 15.173], [7.706, 11.891, 17.576], [7.565, 4.292, 15.886], [2.509, 2.628, 15.318], [7.729, 9.935, 14.944], [10.38, 8.164, 17.263], [8.575, 3.442, 15.732], [4.945, 9.696, 16.253], [1.701, 5.265, 15.864], [3.491, 3.431, 14.757], [8.314, 6.749, 15.651], [4.631, 5.721, 14.528], [9.673, 10.193, 16.242], [8.922, 10.605, 15.13], [7.338, 6.315, 14.84], [2.321, 11.628, 17.44]]}, "run_times": ["melt and quench of 2 cells with the learned potential PET-MAD, 64 runs (164 atoms): 1,990 to 3,538 s each on 4 vCPUs (AMD EPYC, Intel Xeon).", "r²SCAN relaxation, 128 runs (164 atoms): 103 to 1,039 s each on 16 vCPUs (AMD EPYC, Intel Xeon).", "HSE06 single point, 4 runs (164 atoms): 439 to 869 s each on 16 vCPUs (AMD EPYC, Intel Xeon)."]}